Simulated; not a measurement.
{"formula": "NaNO2", "space_group": "Imm2", "property": "the electronic and static permittivities, Born charges and optical vibrations at Γ", "method": {"name": "the dielectric response, starting from the crystal as relaxed in HSE06+D3", "program": "our DFT code", "run_in": "HSE06+D3", "as_run": ["Our DFT code calculated the response to a field and the vibrations at Γ by perturbation theory in HSE06+D3, for the relaxed crystal."], "by_quantity": ["birefringence: HSE06+D3, of the electrons alone, at long wavelengths; in size", "refractive index: HSE06+D3, of the electrons alone, at long wavelengths"], "in_general": "Perturbation theory gives the electronic permittivity and, except in most magnets, the Born charges. Where it can't take the ground state's functional, another stands in. Harmonic vibrations give the ions' part. Against measurements, r²SCAN's electronic permittivity was typically 5% off (HSE06's 2%), at worst 31% high or 66% low, and the top frequency 3%. Across 120 crystals, r²SCAN's static permittivity was typically 4% off below 20, and 21% above. Our DFT code gives the electrons' response and force constants. A repeat uses VASP. Our own scripts take slopes where runs give only forces or Berry phases, impose symmetry and sum rules, find the modes, and apply Gonze and Lee's formulas."}, "notes": ["Our DFT code calculated the response to a field and the vibrations at Γ by perturbation theory in HSE06+D3, for the relaxed crystal."], "values": {"electronic_permittivity": 2.12, "static_permittivity": 4.5, "refractive_index": 1.457, "birefringence": 0.272, "lowest_optical_vibration_at_Γ_in_cm⁻¹": 138, "highest_vibration_at_Γ_without_the_longitudinal_shift_in_cm⁻¹": 1436, "highest_vibration_at_Γ_with_the_longitudinal_shift_in_cm⁻¹": 1486}, "structure": {"cell": {"a": 3.47, "b": 5.364, "c": 5.493}, "sites": [["Na", "2a", 0, 0, 0], ["N", "2a", 0, 0, 0.4646], ["O", "4d", 0, 0.1948, 0.5868]], "relaxed_in": "HSE06+D3", "starting_structure": "a measured one from the Crystallography Open Database"}, "notes_on_the_results": {"notes": ["Electronic permittivity ε∞, with the ions held: 1.79 along a, 2.59 along b and 2.00 along c, with a mean of 2.12. Well below the gap and above the vibrations, the mean gives a refractive index of 1.457, and the birefringence is 0.272.", "Born charges in e, as means over directions: Na +1.11, N +0.95 (principal values −0.10, +0.24 and +2.70), O −1.03 (principal values −2.11, −0.51 and −0.47). For a shift and a field along c they are +1.07, +0.24 and −0.66.", "Static permittivity, with the ions free and the cell held: 3.99 along a, 5.93 along b and 3.60 along c, with a mean of 4.51. Of the 2.38 that the ions add to the mean, 0.64 comes from the vibration at 166 cm⁻¹ (kinetic energy 62% Na and 28% N), 0.57 from that at 214 cm⁻¹ (54% O and 45% Na) and 0.53 from that at 217 cm⁻¹ (67% Na and 24% O). The polar vibrations' mean frequency, weighted by what each adds and taken over inverse squares, is 199 cm⁻¹.", "Optical vibrations at Γ, without the longitudinal shift, in cm⁻¹: 138, 166*, 173*, 214*, 217*, 259*, 866*, 1344*, 1436*. Those marked * are infrared-active. The lowest one's kinetic energy is 100% O, and the highest one's 51% N and 49% O. With the field that a long polar wave brings, the highest frequency in any direction is 1486 cm⁻¹, and that vibration's kinetic energy is 61% N and 39% O."]}, "run_times": {"this_calculation": ["Our DFT code, HSE06+D3 DFPT Γ-point phonons with their ground state (4 atoms, 7×7×7 k-mesh): 3.0 min on 16 vCPUs (AMD EPYC).", "Our DFT code, HSE06 single point (4 atoms, 45 k-points): 4 s on 16 vCPUs (AMD EPYC).", "Our DFT code, HSE06 DFPT permittivity and Born charges with their ground state (4 atoms, 45 k-points, 160-point k-mesh for the field's response in a reduced basis, 4×4×4 k-mesh for the exact exchange in that response): 7.9 min on 32 vCPUs (Intel Xeon).", "Together these used 5.1 vCPU-hours."]}}